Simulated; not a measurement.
{"formula": "Pb2HgO2Br2", "space_group": "C2/m", "property": "band gap", "method": {"name": "HSE06, without phonons or spin–orbit coupling, but for the values that name the coupling", "program": "dft", "known_error": "In our tests on ten halides of Tl or Pb, HSE06 without spin–orbit coupling missed the measured gap by 0.3 eV on average, either way."}, "notes": ["The change that spin–orbit coupling makes to the gap is from HSE06 made self-consistent with it.", "In our tests on five halides of Tl or Pb, HSE06's gap with the coupling was 0.4 to 1.0 eV narrower than the measured one.", "Coordinates of k are in the reciprocal axes of the conventional cell."], "values": {"band_gap_eV": 2.99, "gap_type": "indirect", "valence_top_at": "zone-boundary point k = (1, 0, 0)", "conduction_bottom_at": "zone-boundary point k = (1, 0, −0.5)", "least_direct_gap_eV": 3.29, "least_direct_gap_at": "zone-boundary point k = (1, 0, −0.5)", "band_gap_with_spin_orbit_eV": 2.78, "least_direct_gap_with_spin_orbit_eV": 3.1}, "structure": {"cell": {"a": 11.871, "b": 3.97, "c": 8.17, "beta": 123.29}, "sites": [["Pb", "4i", 0.1831, 0, 0.7655], ["Hg", "2a", 0, 0, 0], ["O", "4i", 0.1917, 0, 0.0608], ["Br", "4i", 0.4278, 0, 0.6585]], "relaxed_in": "r²SCAN+rVV10", "starting_structure": "a calculated one, made by putting other elements into a structure from the Materials Project or the Crystallography Open Database and relaxing it with the learned potential PET-OMat"}, "ground_state": {"method": "r²SCAN+rVV10", "program": "dft", "energy_above_hull_meV_per_atom": 0, "band_gap_eV": 2.39, "band_gap_with_spin_orbit_eV": 2.19, "magnetic_order": "none"}, "run_times": {"this_property": ["HSE06 single point with band energies (7 atoms, 72 k-points, bands at 4 k-points): 11 s on 16 vCPUs (AMD EPYC).", "HSE06 single point (7 atoms, 24 k-points): 16 s on 16 vCPUs (Intel Xeon).", "HSE06+SOC single point (7 atoms, 24 k-points): 24 s on 16 vCPUs (AMD EPYC).", "Together these used 14 vCPU-minutes."]}}